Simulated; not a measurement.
{"formula": "Pr2Co6Al19", "space_group": "C2/m", "property": "electric field gradients and quadrupole couplings", "method": {"name": "r²SCAN", "program": "our DFT code", "known_error": "In our tests on 74 crystals, 83 quadrupole couplings of various elements lay typically 10% from the measured ones, and within 25% four times in five, though small ones can be far off."}, "notes": ["The gradients are for atoms at rest. Vzz is the tensor's principal value of largest size. A coupling is the size of eQVzz/h, for the isotope's tabulated quadrupole moment Q (Stone, IAEA, INDC(NDS)-0833, 2021). A site's number counts its element's sites in the structure's order.", "In our tests on five metals of lanthanides with 4f in the core, each relaxed in both codes, our DFT code's and VASP's gradients at atoms other than the lanthanide and Pt differed by up to a quarter, and small ones and their asymmetries by more.", "Any hyperfine field from the 4f moments of Pr is left out.", "The remaining notes are on the crystal's structure and ground state.", "Pr is calculated as trivalent, with its 4f electrons held in the core, so their moment and levels are left out. Its PAW file is pslibrary's, regenerated with an added f projector that was set by agreement with VASP."], "caution": "Some of these results are doubtful; see the notes after them.", "structure": {"cell": {"a": 17.526, "b": 12.029, "c": 8.18, "beta": 104.09}, "sites": [["Pr", "4i", 0.2202, 0, 0.227], ["Pr", "4i", 0.2213, 0, 0.7458], ["Co", "4i", 0.0607, 0, 0.4051], ["Co", "4i", 0.0609, 0, 0.9054], ["Co", "8j", 0.1154, 0.3008, 0.6695], ["Co", "8j", 0.12, 0.2998, 0.1878], ["Al", "4g", 0, 0.3296, 0], ["Al", "4i", 0.4136, 0, 0.8145], ["Al", "4i", 0.4198, 0, 0.364], ["Al", "8j", 0.0261, 0.3249, 0.3623], ["Al", "8j", 0.0516, 0.1169, 0.1549], ["Al", "8j", 0.0537, 0.1157, 0.6473], ["Al", "8j", 0.1338, 0.1767, 0.9421], ["Al", "8j", 0.1463, 0.1679, 0.4476], ["Al", "8j", 0.1584, 0.3875, 0.9479], ["Al", "8j", 0.1798, 0.3818, 0.464], ["Al", "8j", 0.2479, 0.2506, 0.7659]], "relaxed_in": "r²SCAN", "starting_structure": "a measured one from the Crystallography Open Database"}, "values": {"sites": {"Pr1": {"Vzz_1e21_V_per_m2": null}, "Pr2": {"Vzz_1e21_V_per_m2": null}, "Co1": {"Vzz_1e21_V_per_m2": -2.37, "asymmetry": 0.67, "isotope": "59Co", "quadrupole_coupling_size_MHz": 24.1, "highest_NQR_line_MHz": 4.91}, "Co2": {"Vzz_1e21_V_per_m2": -2.24, "asymmetry": 0.44, "isotope": "59Co", "quadrupole_coupling_size_MHz": 22.7, "highest_NQR_line_MHz": 4.77}, "Co3": {"Vzz_1e21_V_per_m2": 3.63, "asymmetry": 0.87, "isotope": "59Co", "quadrupole_coupling_size_MHz": 36.8, "highest_NQR_line_MHz": 7.26}, "Co4": {"Vzz_1e21_V_per_m2": 3.66, "asymmetry": 0.78, "isotope": "59Co", "quadrupole_coupling_size_MHz": 37.1, "highest_NQR_line_MHz": 7.45}, "Al1": {"Vzz_1e21_V_per_m2": -6.11, "asymmetry": 0.53, "Vzz_axis": "towards a neighbouring Co", "isotope": "27Al", "quadrupole_coupling_size_MHz": 21.6, "highest_NQR_line_MHz": 6.19}, "Al2": {"Vzz_1e21_V_per_m2": -3.22, "asymmetry": 0.25, "Vzz_axis": "along b", "isotope": "27Al", "quadrupole_coupling_size_MHz": 11.4, "highest_NQR_line_MHz": 3.39}, "Al3": {"Vzz_1e21_V_per_m2": -3.56, "asymmetry": 0.38, "Vzz_axis": "along b", "isotope": "27Al", "quadrupole_coupling_size_MHz": 12.6, "highest_NQR_line_MHz": 3.69}, "Al4": {"Vzz_1e21_V_per_m2": 3.3, "asymmetry": 0.98, "isotope": "27Al", "quadrupole_coupling_size_MHz": 11.7, "highest_NQR_line_MHz": 3.11}, "Al5": {"Vzz_1e21_V_per_m2": 2.92, "asymmetry": 0.51, "Vzz_axis": "at 75° to its shortest bond (to Co)", "isotope": "27Al", "quadrupole_coupling_size_MHz": 10.3, "highest_NQR_line_MHz": 2.97}, "Al6": {"Vzz_1e21_V_per_m2": 2.88, "asymmetry": 0.56, "Vzz_axis": "at 72° to its shortest bond (to Co)", "isotope": "27Al", "quadrupole_coupling_size_MHz": 10.2, "highest_NQR_line_MHz": 2.9}, "Al7": {"Vzz_1e21_V_per_m2": 3.04, "asymmetry": 0.52, "Vzz_axis": "at 78° to its shortest bond (to Co)", "isotope": "27Al", "quadrupole_coupling_size_MHz": 10.8, "highest_NQR_line_MHz": 3.08}, "Al8": {"Vzz_1e21_V_per_m2": 1.87, "asymmetry": 0.58, "Vzz_axis": "at 70° to its shortest bond (to Co)", "isotope": "27Al", "quadrupole_coupling_size_MHz": 6.63, "highest_NQR_line_MHz": 1.88}, "Al9": {"Vzz_1e21_V_per_m2": 3.73, "asymmetry": 0.14, "Vzz_axis": "at 85° to its shortest bond (to Co)", "isotope": "27Al", "quadrupole_coupling_size_MHz": 13.2, "highest_NQR_line_MHz": 3.95}, "Al10": {"Vzz_1e21_V_per_m2": 2.62, "asymmetry": 0.33, "Vzz_axis": "at 87° to its shortest bond (to Co)", "isotope": "27Al", "quadrupole_coupling_size_MHz": 9.28, "highest_NQR_line_MHz": 2.73}, "Al11": {"Vzz_1e21_V_per_m2": -4.16, "asymmetry": 0.39, "Vzz_axis": "towards a neighbouring Co", "isotope": "27Al", "quadrupole_coupling_size_MHz": 14.7, "highest_NQR_line_MHz": 4.3}}}, "ground_state": {"method": "r²SCAN", "program": "our DFT code", "energy_above_hull_meV_per_atom": 0, "magnetic_order_without_4f_moments": "none"}, "notes_on_the_results": {"notes": ["In 10²¹ V/m², Vzz comes out as +7.74 (asymmetry 0.59) at Pr1 and +8.24 (asymmetry 0.30) at Pr2. That isn't given as a value, since the 4f electrons are frozen as a round shell, which leaves out their own gradient.", "By Löwdin's projections, Al1's p orbital along the axis of Vzz holds 0.85 electrons, and the two across it 0.58 each on average; Al11's p orbital along the axis of Vzz holds 0.82 electrons, and the two across it 0.65 each on average; Al9's p orbital along the axis of Vzz holds 0.62 electrons, and the two across it 0.80 each on average. These counts move charge from anions to cations, so they compare only between sites with like neighbours, and to about 0.03 electron. In our tests such counts followed large changes of a gradient, but not always those of about 10%.", "At Co1, Co2, Co3 and Co4, a coarser mesh of k-points may change the gradient by up to a quarter, or by 0.04 × 10²¹ V/m² where it is small.", "Where the asymmetry is near 1, Vzz's sign and axis say little."]}, "run_times": {"this_property": ["Our DFT code, r²SCAN single point with electric field gradients, 2 runs (54 atoms): 80 s (135 k-points) and 94 s (64 k-points) on 16 vCPUs (AMD EPYC).", "Our DFT code, r²SCAN single point (54 atoms, 96 k-points): 1.9 min on 16 vCPUs (AMD EPYC).", "Together these used 77 vCPU-minutes."]}}